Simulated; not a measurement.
{"formula": "Ti2Ni4GaAl", "space_group": "P4/mmm", "property": "optical response and colour of a metal", "method": {"name": "r²SCAN", "program": "dft", "known_error": "In our tests on 21 metals, its reflectance near 633 nm missed the measured one by 4 percentage points in the median, but by 19 to 28 in copper, TiN and AuAl₂, and in an earlier test by 38 in VN."}, "notes": ["The spectrum is that of independent particles, without local fields or spin–orbit coupling. The free electrons' damping isn't calculated, but taken as 0.1 eV. The transitions between bands are smeared by 0.1 eV, and their lifetimes, which would smooth peaks and dips, are left out.", "A reflectance is a flat surface's at normal incidence, and the colour is that of its mirror reflection in daylight. They and ε are means over polarisations. The film is free-standing and has that mean ε, and the sunlight is AM1.5G. The sphere is far smaller than the wavelength, and a value for a range is a mean over photon energy. The dip is the lowest clear local minimum from 390 to 750 nm, and its place is only rough.", "The lowest plasmon is taken as the first energy at which ε₁ rises through zero with an ε₂ under 2, or under 5 if that zero is sharp. The strongest peak of energy loss can lie far higher. Over 8 eV ε₁ often grazes zero, so the plasmon can be many eV wide, and another zero could have counted. Its energy hasn't been tested against measurement."], "structure": {"cell": {"a": 4.129, "c": 5.843}, "sites": [["Ti", "1a", 0, 0, 0], ["Ti", "1d", 0.5, 0.5, 0.5], ["Ni", "4i", 0, 0.5, 0.2474], ["Ga", "1b", 0, 0, 0.5], ["Al", "1c", 0.5, 0.5, 0]], "relaxed_in": "r²SCAN", "starting_structure": "a calculated one from the Open Quantum Materials Database"}, "values": {"unscreened_plasma_energy_of_free_electrons_eV": 4.09, "polarisation_of_plasmon_and_onset": "none, as they are those of the mean ε", "lowest_plasmon_eV": 16.12, "interband_onset_eV": null, "reflectance_percent": {"450 nm": 45, "550 nm": 52, "633 nm": 46, "650 nm": 46}, "permittivity_at_633_nm": {"ε1": 12, "ε2": 17}, "dip_in_reflectance": {"wavelength_nm": 470, "reflectance_percent": 43}, "interband_ε2": {"0.5 eV": 35, "0.75 eV": 43, "1 eV": 26, "1.25 eV": 13, "1.5 eV": 10, "2 eV": 17, "3 eV": 21, "5 eV": 7.6}, "colour_CIELAB": {"L*": 76, "a*": -5, "b*": 4, "C*": 6}, "sunlight_absorbed_by_an_opaque_piece_percent": 48, "daylight_through_a_10_nm_film_percent": 21, "width_of_hyperbolic_range_eV": 0.0, "absorption_of_a_small_sphere_in_water_um2_per_um3": {"400 to 700 nm": 10, "700 to 1350 nm": 7.5}, "mean_interband_ε2_from_800_to_2500_nm": 25}, "ground_state": {"method": "r²SCAN", "program": "dft", "energy_above_hull_meV_per_atom": 0, "magnetic_order": "none"}, "notes_on_the_results": {"notes": ["The mean ε₁ first rises through zero at 1.37 eV, but with an ε₂ of 11 that is too damped to count as a plasmon. The lowest zero that is sharp, or has little loss, is the plasmon at 16.12 eV.", "Up to 8 eV, the mean ε₂ of the transitions between bands has local peaks of 23 at 2.2 eV and 23 at 3.2 eV. It is already over 1 at 0.3 eV, the lowest energy that is looked at, so no onset is given. A clear window, in which it stays under 1 just above the plasmon, is looked for only where the plasmon lies under 5 eV.", "Between 0.5 and 5 eV, a small sphere of it in water absorbs with its most prominent peak at 1.36 eV, where its cross-section for each volume is 12 μm² per μm³ and ε is −0.50 + 11i. By 5 eV that cross-section has risen further, to 69. The sphere's plasmon needs ε₁ near −3.5 and a small ε₂."]}, "run_times": {"this_property": ["r²SCAN single point with independent-particle optics (8 atoms, 576 k-points, 122 bands, k·p interpolation between the k-points): 1.9 min on 4 vCPUs (AMD EPYC)."]}}